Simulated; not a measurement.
{"formula": "CrTh3N6", "space_group": "Cmc2_1", "property": "relaxed structure and formation energy", "method": {"name": "r²SCAN", "program": "our DFT code", "known_error": "On compounds other than oxides and halides in our tests, it missed measured formation enthalpies by 0.06 eV per atom and volumes by 1.6% on average. Its competing phases and elements may have used any of our builds. Put on one zero, their energies agreed within 0.13 meV per atom in nine of ten, but about one magnetic run in fifty ended in another state."}, "notes": ["A learned potential took the relaxation's first steps, and DFT finished it. No distortion of lower symmetry was looked for, except any that an order of spins or orbitals brings, so the crystal may be unstable against one.", "The values with spin–orbit coupling rest on a further run, with no atom moved. All the others leave it out. In our tests on ThN and ThTe, the coupling raised the formation energy by 0.01 eV per atom in our DFT code, but by 0.06 and 0.03 in VASP.", "The hull is built from a list of measured and predicted phases of these elements, in the same method. Most of those were relaxed by a learned potential and then loosely by DFT, which in a few left the potential's cell as it was.", "In our tests the cohesive energies of 22 transition metals missed by 0.4 eV per atom on average, and a compound carries its elements' errors in proportion.", "In our tests the cohesive energies of Th to Cm missed by up to 1 eV per atom.", "A label such as Th1 counts that element's sites, in the structure's order.", "Our list of phases has no other structure of this formula, so none was compared.", "Thorium has no stable isotope, so this crystal is radioactive.", "The gap in r²SCAN is typically 20 to 30% too narrow, by our tests."], "structure": {"cell": {"a": 9.318, "b": 11.832, "c": 5.622}, "sites": [["Cr", "4a", 0, 0.1943, 0], ["Th", "4a", 0, 0.3962, 0.422], ["Th", "8b", 0.1996, 0.1061, 0.4465], ["N", "4a", 0, 0.0578, 0.1104], ["N", "4a", 0, 0.2077, 0.689], ["N", "8b", 0.1449, 0.2563, 0.1438], ["N", "8b", 0.1594, 0.4929, 0.6889]], "relaxed_in": "r²SCAN", "before_relaxation": {"source": "a calculated one from the Alexandria database", "space_group": "Cmc2_1", "cell": {"a": 9.355, "b": 11.867, "c": 5.63}, "sites": [["Cr", "4a", 0, 0.1946, 0], ["Th", "4a", 0, 0.3964, 0.4209], ["Th", "8b", 0.1994, 0.1064, 0.4464], ["N", "4a", 0, 0.0575, 0.1138], ["N", "4a", 0, 0.2073, 0.6859], ["N", "8b", 0.1455, 0.2572, 0.1459], ["N", "8b", 0.1594, 0.4928, 0.6881]]}}, "values": {"formation_energy_eV_per_atom": -1.575, "energy_above_hull_meV_per_atom": 0, "cohesive_energy_eV_per_atom": 6.58, "band_gap_eV": 1.82, "gap_is_direct": false, "least_direct_gap_eV": 1.9, "density_g_per_cm3": 8.92, "volume_Å3_per_atom": 15.5, "magnetic_order": "none", "formation_energy_with_spin_orbit_eV_per_atom": -1.575, "band_gap_with_spin_orbit_eV": 1.78, "least_direct_gap_with_spin_orbit_eV": 1.85, "dimensions_of_bonding": 3, "is_polar": true, "nearest_neighbours_Å": {"Cr–N": 1.73, "Th–N": 2.28}, "neighbours": {"Cr": "4 N (1 at 1.73, 2 at 1.74 and 1 at 1.76 Å) and 3 Th (2 at 3.29 and 1 at 3.37 Å) [CrN₄ tetrahedron, angles 102 to 116°]", "Th1": "7 N at 2.38 to 2.69 Å, 1 Cr at 3.37 Å and 8 Th at 3.73 to 3.91 Å", "Th2": "7 N at 2.28 to 2.84 Å, 3 Cr (1 at 3.29, 1 at 3.67 and 1 at 3.77 Å) and 6 Th at 3.72 to 3.91 Å", "N1": "1 Cr at 1.73 Å and 4 Th (2 at 2.71 and 2 at 2.84 Å)", "N2 and N3": "1 Cr at 1.74 to 1.76 Å and 3 Th at 2.45 to 2.69 Å", "N4": "4 Th at 2.28 to 2.40 Å"}, "lowest_mixture_of_other_formulas": [{"formula": "Th3N4", "space_group": "R-3m", "share_of_atoms": 0.7, "formation_energy_eV_per_atom": -1.84, "structure_is_from": "the Materials Project"}, {"formula": "CrN", "space_group": "Fm-3m", "share_of_atoms": 0.2, "formation_energy_eV_per_atom": -0.862, "structure_is_from": "the Materials Project"}, {"formula": "N2", "space_group": "Pa-3", "share_of_atoms": 0.1, "formation_energy_eV_per_atom": -0.016, "structure_is_from": "the Materials Project"}], "energy_above_that_mixture_meV_per_atom": -113}, "notes_on_the_results": {"notes": ["Through its 4 N, Cr shares edges with 3 Th, and corners with 7 Th. Through its 7 N, Th1 shares edges with 1 Cr and 8 Th, and corners with 1 Cr and 2 Th. Through its 7 N, Th2 shares a face with 1 Th, edges with 1 Cr and 5 Th, and corners with 3 Cr and 5 Th.", "The formation energy is relative to antiferromagnetic bcc Cr, fcc Th and N₂ molecules.", "The relaxed crystal is itself among the listed phases, one from Alexandria.", "No moments survive from a start with parallel spins.", "The band gap is indirect, from a point near k = (0.79, 0, 0) to Γ. The least direct gap lies at a point near k = (0.79, 0, 0). Here k is in the reciprocal axes of the conventional cell."]}, "run_times": {"relaxation_and_ground_state": ["The learned potential PET-OMat, first guess at the structure, which DFT may not use (20 atoms): 7 s on 4 vCPUs (AMD EPYC).", "Our DFT code, r²SCAN single point, 3 runs (20 atoms): from 20 s (24 k-points) to 85 s (120 k-points) on 4 vCPUs (Intel Xeon), summing to 2.7 min.", "Our DFT code, r²SCAN relaxation (20 atoms, 36 k-points, 7 steps): 20 s on 16 vCPUs (Intel Xeon).", "Our DFT code, r²SCAN single point with band energies, 2 runs (20 atoms, 32 k-points): 22 s (bands at 57 k-points) and 29 s (bands at 31 k-points) on 16 vCPUs (Intel Xeon).", "Our DFT code, r²SCAN+SOC single point with band energies (20 atoms, 24 k-points, bands at 12 k-points): 22 s on 16 vCPUs (Intel Xeon).", "Together these used 36 vCPU-minutes."]}}